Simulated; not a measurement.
{"formula": "Cu6CrO8", "space_group": "Pm-3", "property": "relaxed structure and formation energy", "method": {"name": "r²SCAN+U (U = 1 eV on Cr)", "program": "dft", "known_error": "On oxides and halides with a U in our tests, it missed measured formation enthalpies by 0.03 eV per atom and volumes by 1% on average. Its competing phases and elements may have used any of our builds. Put on one zero, their energies agreed within 0.13 meV per atom in nine of ten, but about one magnetic run in fifty ended in another state."}, "notes": ["A learned potential took the relaxation's first steps, and DFT finished it. No distortion of lower symmetry was looked for, except any that an order of spins or orbitals brings, so the crystal may be unstable against one.", "The hull is built from a list of measured and predicted phases of these elements, in the same method. Most of those were relaxed by a learned potential and then loosely by DFT, which in a few left the potential's cell as it was.", "The energies of the metals with a U, and of O₂, F₂ and Cl₂, each have a shift that is fitted to measured formation enthalpies.", "The formation energy is relative to fcc Cu, Cr's fitted energy and O₂'s fitted energy.", "Our list of phases has no other structure of this formula, so none was compared.", "r²SCAN binds monovalent Cu in oxides too weakly against divalent Cu and the metal, by about 0.1 eV for each Cu atom in our test against measurement. So it makes Cu₂O unstable against CuO and Cu, though the real one is stable.", "Its gap is called direct or indirect in the zone of the magnetic cell, which is twice as large as the crystal's primitive cell and folds its bands.", "r²SCAN+U can choose the wrong magnetic order, or give one to a crystal that really has none."], "caution": "Some of these results are doubtful; see the notes after them.", "structure": {"cell": {"a": 5.391}, "sites": [["Cu", "6f", 0.2523, 0, 0.5], ["Cr", "1a", 0, 0, 0], ["O", "8i", 0.2269, 0.2269, 0.2269]], "relaxed_in": "r²SCAN+U (U = 1 eV on Cr)", "before_relaxation": {"source": "a calculated one from the Alexandria database", "space_group": "Pm-3", "cell": {"a": 5.454}, "sites": [["Cu", "6f", 0.2532, 0, 0.5], ["Cr", "1a", 0, 0, 0], ["O", "8i", 0.2278, 0.2278, 0.2278]]}}, "values": {"formation_energy_eV_per_atom": -0.951, "energy_above_hull_meV_per_atom": 141, "band_gap_eV": 0.28, "gap_is_direct": false, "least_direct_gap_eV": 0.57, "density_g_per_cm3": 5.95, "volume_Å3_per_atom": 10.44, "magnetic_order": "antiferromagnetic", "kind_of_order_is_decided_in_this_method": true, "net_moment_μB_per_formula_unit": 0.0, "dimensions_of_bonding": 3, "is_polar": false, "nearest_neighbours_Å": {"Cu–O": 1.92, "Cr–O": 2.12}, "neighbours": {"Cu": "4 O at 1.92 Å and 2 Cu at 2.67 and 2.72 Å [CuO₄ square, angles 79 to 100°]", "Cr": "8 O at 2.12 Å [CrO₈ cube]", "O": "3 Cu at 1.92 Å and 1 Cr at 2.12 Å"}, "shortest_distances_of_other_pairs_Å": {"Cu–Cr": 3.02}, "lowest_mixture_of_other_formulas": [{"formula": "CuO", "space_group": "C2/c", "share_of_atoms": 0.8, "formation_energy_eV_per_atom": -0.845, "structure_is_from": "the Materials Project"}, {"formula": "CrO2", "space_group": "P4_2/mnm", "share_of_atoms": 0.2, "formation_energy_eV_per_atom": -2.077, "structure_is_from": "the Materials Project"}], "energy_above_that_mixture_meV_per_atom": 141}, "notes_on_the_results": {"notes": ["Through its 4 O, Cu shares edges with 2 Cr, and corners with 8 Cu (Cu–O–Cu 119°). Through its 8 O, Cr shares edges with 12 Cu.", "In its magnetic order, a distortion strains the crystal by up to 2.5% and shifts atoms by up to 0.09 Å, which is averaged out in the structure that is given. Before that averaging, Cr has 8 O at 2.08 to 2.14 Å.", "Occupations of the d shells' natural orbitals, out of 1 for each spin, with U = 1 eV on Cr: Cr, majority 0.99 × 2, 0.45 × 2, 0.42 and minority 0.26, 0.25 × 2, 0.08 × 2.", "The electrons with a U may settle in several states, and this is the lowest that a search found in this cell.", "The crystal has moments on Cu, which has no U, and in our tests on such compounds so narrow a gap in r²SCAN+U was typically a seventh of HSE06's."]}, "run_times": {"relaxation_and_ground_state": ["The learned potential PET-OMat, first guess at the structure, which DFT may not use (15 atoms): 9 s on 4 vCPUs (Intel Xeon).", "r²SCAN+U single point, 25 runs: from 9 s to 1.9 min (both of those: 15 atoms, 54 k-points, spin-polarised) on 4 vCPUs, summing to 17 min.", "r²SCAN+U single point, 9 runs (spin-polarised): from 11 s (15 atoms, 250 k-points, light settings) to 1.7 min (30 atoms, 5×5×5 k-mesh, light settings) on 16 vCPUs (AMD EPYC), summing to 7.0 min.", "r²SCAN+U search for the lowest filling of the orbitals, 4 runs (spin-polarised, light settings): from 37 s to 4.1 min (both of those: 15 atoms, 3×3×3 k-mesh) on 4 vCPUs, summing to 6.5 min.", "r²SCAN+U relaxation, 5 runs (spin-polarised): from 26 s (15 atoms, 250 k-points, 5 steps) to 2.2 min (15 atoms, 250 k-points, 7 steps) on 16 vCPUs (AMD EPYC), summing to 6.3 min.", "r²SCAN+U single point, with its SCF unconverged (15 atoms, 200 k-points, spin-polarised, light settings): 5.3 min on 4 vCPUs (AMD EPYC).", "r²SCAN+U single point, 4 runs (spin-polarised, light settings): from 75 s (15 atoms, 200 k-points) to 3.7 min (30 atoms, 100 k-points) on 16 vCPUs (AMD EPYC), summing to 10 min.", "r²SCAN+U single point, 3 runs (15 atoms, spin-polarised): from 3.0 min (200 k-points, light settings) to 13 min (54 k-points) on 4 vCPUs, summing to 22 min.", "r²SCAN+U single point with band energies, 3 runs (30 atoms, 5×5×5 k-mesh, spin-polarised): from 42 s (bands at 30 k-points) to 73 s (bands at 81 k-points) on 16 vCPUs (AMD EPYC), summing to 2.7 min.", "Together these used 10 vCPU-hours."]}}